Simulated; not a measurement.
{"formula": "Hf2ON2", "space_group": "P1", "property": "point defect", "of": {"defect": "interstitial O"}, "method": {"name": "DD-RSH-CAM supercell at one k-point, with the atoms held where r²SCAN left them after a search in PBEsol, and corrected for its size", "program": "VASP 6.6.1, with our DFT code for the band gap and the permittivities, and pydefect 0.10.1 for the correction"}, "notes": ["Charges from +2 to −2 were calculated, in a supercell of 80 atoms whose images lie 10.0 Å apart. There, at one mean-value k-point, away from Γ, VASP relaxed 16 defect structures with PBEsol, and then, with r²SCAN, the best at each charge that the defect held. A relaxation stops, often at its first step in the second functional, once it is predicted to gain under 4 meV more in the first or 8 meV in the second, and that gain is counted. One that runs out of steps may have up to 50 meV left. The size correction (after Kumagai and Oba) uses a static permittivity of 23 to 25 by axis.", "VASP then ran DD-RSH-CAM on four of the defect's structures and on the perfect cell, with the atoms held. Those are the states that were stable in r²SCAN or might become so, and the hybrid hasn't tested any other charge. The valence-band top is the perfect cell's highest level, moved by r²SCAN's step from its k-point to the true top, and the gap of 3.6 eV is DD-RSH-CAM's by our DFT code. These values leave out spin–orbit coupling, which hardly changes the ground state's gap. DD-RSH-CAM's share of exact exchange falls from 100% at short range to 15% at long range, which is the inverse of the crystal's electronic permittivity, and is half way between at 0.3 Å. Where a band edge is made of d levels whose shell isn't full, DD-RSH-CAM's gap can be far too wide: by 1 to 3 eV in the monoxides from MnO to NiO (Liu et al., 2020, J. Phys.: Condens. Matter 32, 015502). In our tests it is 0.7 eV too wide in TiO₂, whose shell is empty, and in LiCoO₂, whose cobalt has no moment, it is 6.5 eV where HSE06 gives 4.2.", "Each charge's spin was chosen at a k-point that splits degenerate levels, and in PBEsol unless another came close there, so a higher one may be the true one. Only its likeliest places were calculated, so a lower one may have been missed. Only the nearest neighbours are listed, so longer bonds may be left out.", "The remaining notes are on the crystal's structure and ground state.", "The gap in r²SCAN is typically 20 to 30% too narrow, by our tests."], "caution": "Some of these results are doubtful; see the notes after them.", "structure": {"cell": {"a": 8.689, "b": 8.705, "c": 8.704, "alpha": 109.6, "beta": 109.45, "gamma": 109.24}, "sites": [["Hf", "1a", 0, 0, 0], ["Hf", "1a", 0.0036, 0.509, 0.5024], ["Hf", "1a", 0.0485, 0.2622, 0.7332], ["Hf", "1a", 0.2193, 0.4714, 0.1884], ["Hf", "1a", 0.2426, 0.21, 0.4716], ["Hf", "1a", 0.2614, 0.7278, 0.9696], ["Hf", "1a", 0.2842, 0.9717, 0.7633], ["Hf", "1a", 0.4716, 0.1842, 0.2251], ["Hf", "1a", 0.4976, 0.427, 0.9391], ["Hf", "1a", 0.5028, 0.9376, 0.4332], ["Hf", "1a", 0.5329, 0.755, 0.7152], ["Hf", "1a", 0.7135, 0.4679, 0.6879], ["Hf", "1a", 0.7543, 0.712, 0.4826], ["Hf", "1a", 0.7638, 0.2411, 0.983], ["Hf", "1a", 0.7929, 0.9817, 0.2628], ["Hf", "1a", 0.966, 0.6921, 0.2267], ["O", "1a", 0.2181, 0.737, 0.2147], ["O", "1a", 0.2675, 0.2728, 0.2509], ["O", "1a", 0.4764, 0.4942, 0.7071], ["O", "1a", 0.5198, 0.995, 0.7045], ["O", "1a", 0.7063, 0.6915, 0.2039], ["O", "1a", 0.7351, 0.9845, 0.0087], ["O", "1a", 0.7841, 0.9939, 0.5165], ["O", "1a", 0.9798, 0.4867, 0.7519], ["N", "1a", 0.0088, 0.2545, 0.4631], ["N", "1a", 0.023, 0.7732, 0.5079], ["N", "1a", 0.0232, 0.9498, 0.2317], ["N", "1a", 0.2067, 0.9504, 0.9643], ["N", "1a", 0.2442, 0.1803, 0.7019], ["N", "1a", 0.2885, 0.71, 0.7361], ["N", "1a", 0.2988, 0.4987, 0.9874], ["N", "1a", 0.4777, 0.6789, 0.4401], ["N", "1a", 0.4879, 0.1847, 0.4888], ["N", "1a", 0.5248, 0.9567, 0.2013], ["N", "1a", 0.5279, 0.2348, 0.0209], ["N", "1a", 0.7202, 0.4496, 0.4306], ["N", "1a", 0.7634, 0.4649, 0.9413], ["N", "1a", 0.7921, 0.7531, 0.7483], ["N", "1a", 0.9758, 0.2032, 0.9232], ["N", "1a", 0.9959, 0.4529, 0.2464]], "relaxed_in": "r²SCAN", "starting_structure": "a calculated one from the Materials Project"}, "values": {"host_band_gap_eV": 3.55, "stable_charges": null, "transition_levels": [{"charges": "+1/-2", "above_valence_band_eV": null, "below_conduction_band_eV": null}]}, "ground_state": {"method": "r²SCAN", "program": "our DFT code", "energy_above_hull_meV_per_atom": 0, "magnetic_order": "none"}, "notes_on_the_results": {"notes": ["The study in r²SCAN has these doubts. The closed shell at a charge of 0 came out unstable beside a stable open one, from whose structure it wasn't started. So a lower form or spin of it may have been missed, and its energy and levels aren't settled. The hybrid ran only on its structures, so a level beside a charge of 0 isn't settled here either.", "As the Fermi level rises through the gap, the defect's charge seems to go from +1 to −2. (+1/−2) isn't settled, and came out 1.05 eV above the valence-band top and 2.50 eV below the conduction-band bottom. It takes more than one electron at once (negative U), and there the charge 0 lies 0.21 eV higher and −1 lies 0.42 eV higher.", "Counting from the valence-band top, the study from r²SCAN's energies, in HSE06's gap of 3.2 eV, has (+1/−2) at 0.68 eV. That puts (+1/−2) 2.49 eV below HSE06's conduction-band bottom. Not all of that study's levels are settled.", "At a charge of −2, it has 4 Hf at 2.09 to 2.20 Å, 3 O at 2.42 to 2.53 Å and 2 N at 2.47 to 2.52 Å. At a charge of +1, with one unpaired electron and 54% of the atoms' spin on one N, it has 1 N at 1.38 Å, and one N atom has moved 0.7 Å away from it.", "At a charge of +1, DD-RSH-CAM leaves a force of 1.1 eV/Å, net of any in the perfect cell, on an atom, so that state might gain up to some tenths of an eV by relaxing.", "Another form of this crystal is 2 meV per atom lower, so this one may be unstable to a distortion that this supercell can't hold."], "on_the_method": {"known_error": "This sort of defect wasn't checked systematically, but donors' levels deeper than 0.1 eV were 0.4 eV from measured ones on average, and anion vacancies' 0.2 eV."}}, "run_times": {"this_property": ["Our DFT code, r²SCAN DFPT permittivity and Born charges with their ground state (40 atoms, 3×3×3 k-mesh, further k-points of its own for the field's response): 2.9 min on 16 vCPUs (Intel Xeon).", "Our DFT code, RPA@r²SCAN dielectric matrix at one q-point with its ground state (40 atoms, 1 k-point, 2,118 empty bands, 100 eV screening cutoff): 1.9 min on 16 vCPUs (Intel Xeon).", "Our DFT code, DD-RSH-CAM single point (40 atoms, 3×3×3 k-mesh): 14 min on 32 vCPUs (Intel Xeon).", "Our DFT code, DD-RSH-CAM's screened stand-in single point with band energies (40 atoms, 3×3×3 k-mesh, bands at 1 k-point): 18 min on 32 vCPUs (Intel Xeon).", "Our DFT code, r²SCAN single point (40 atoms, 3×3×3 k-mesh): 23 s on 16 vCPUs (AMD EPYC).", "Our DFT code, HSE06 single point with band energies (40 atoms, 3×3×3 k-mesh, bands at 1 k-point): 13 min on 32 vCPUs (Intel Xeon).", "Our DFT code, r²SCAN single point with band energies (40 atoms, 48 k-points, bands at 4 k-points): 51 s on 16 vCPUs (AMD EPYC).", "Our DFT code, r²SCAN DFPT Γ-point phonons, permittivity and Born charges with their ground state (40 atoms, 3×3×3 k-mesh, further k-points of its own for the field's response): 11 min on 16 vCPUs (AMD EPYC).", "pydefect, finite-size charge corrections, 24 runs: 2 to 6 s each on 4 vCPUs, summing to 72 s.", "Its runs, timed or not, include those on the perfect crystal, and the semilocal search for the defect's structures."]}}